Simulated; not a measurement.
{"formula": "PtAu8Zn2", "space_group": "C2/m", "property": "plasma frequency and Fermi velocity", "method": {"name": "r²SCAN", "program": "The DFT code and BoltzTraP2 26.3.1", "known_error": "In our tests on 28 metals, its plasma frequencies missed the measured ones by 13% in the median and were mostly too high, most of all in the magnets Fe and FeSn, at 1.7 and 2.6 times the measured."}, "notes": ["BoltzTraP2 interpolated the bands from 7082 irreducible k-points. The sums over the Fermi surface are at 300 K, without spin–orbit coupling. The plasma frequency is Drude's, unscreened. All electrons are taken to have one mean free path λ, which isn't calculated. Correlations that make electrons heavier are left out."], "structure": {"cell": {"a": 14.447, "b": 4.072, "c": 6.522, "beta": 107.37}, "sites": [["Pt", "2a", 0, 0, 0], ["Au", "4i", 0.1, 0, 0.4607], ["Au", "4i", 0.1793, 0, 0.916], ["Au", "4i", 0.3531, 0, 0.7911], ["Au", "4i", 0.4563, 0, 0.2688], ["Zn", "4i", 0.2771, 0, 0.3479]], "relaxed_in": "r²SCAN", "starting_structure": "a calculated one from the Alexandria database"}, "values": {"plasma_frequency_eV": 7.21, "rms_fermi_velocity_1e5_m_per_s": 10.6, "resistivity_times_mean_free_path_1e-16_ohm_m2": 10.4, "lowest_plasma_frequency_eV": 6.92, "highest_plasma_frequency_eV": 7.46, "resistivity_times_mean_free_path_along_best_axis_1e-16_ohm_m2": 9.94, "resistivity_times_mean_free_path_along_worst_axis_1e-16_ohm_m2": 11.0}, "ground_state": {"method": "r²SCAN", "program": "dft", "energy_above_hull_meV_per_atom": 80, "magnetic_order": "none"}, "notes_on_the_results": {"notes": ["The plasma frequency is 7.46 eV along b, 7.24 at 6° from the normal to the bc plane and 6.92 at 6° from c, with a root mean square of 7.21. On their own k-mesh, these sums have 0.29 states per eV and atom at the Fermi level.", "The resistivity times λ is 9.94 × 10⁻¹⁶ Ω m² along b, 10.3 normal to the bc plane and 11.0 along c, with a harmonic mean of 10.4."]}, "run_times": {"this_property": ["r²SCAN single point with band energies, 17 runs (11 atoms, 240 k-points): from 22 s (bands at 121 k-points) to 79 s (bands at 1,012 k-points) on 16 vCPUs, summing to 12 min.", "BoltzTraP2, band interpolation and Boltzmann transport, 4 runs (11 atoms): from 9 s (5 bands, 121 irreducible k-points) to 26 s (6 bands, 2,577 irreducible k-points) on 4 vCPUs (AMD EPYC), summing to 53 s.", "BoltzTraP2, band interpolation and Boltzmann transport (11 atoms, 6 bands, 7,082 irreducible k-points): 2.1 min on 32 vCPUs (AMD EPYC).", "Together these used 4.4 vCPU-hours."]}}